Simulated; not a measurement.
{"material": "amorphous Ge₃₇Se₆₃", "nominal_atomic_percent": {"Ge": 37.0, "Se": 63.0}, "how_its_cells_were_made": "A learned potential (a NEP) cooled 6 melts of about 100 atoms (starting temperature 1200 K) at 0.7 K/ps, under 0.3 GPa, and another, PET-MAD, annealed them. VASP, in r²SCAN+rVV10 without spin, then relaxed each glass's atoms and volume at 0 K. The melts were cooled under a load, which was chosen to bring six trial glasses near their measured densities. So fast a quench leaves more disorder than a real glass has, and the composition may really crystallise or unmix.", "cell": "Number 4 of 6. One cell's values scatter about the glass's.", "atoms_in_the_cell": {"Ge": 37, "Se": 63}, "structure": {"method": "A learned potential's quench, last relaxed in r²SCAN+rVV10 by our DFT code.", "cubic_cell_side_angstrom": 14.263, "positions_angstrom": {"Ge": [[14.14, 10.81, 1.51], [0.49, 7.08, 1.94], [3.26, 0.88, 5.14], [7.68, 8.19, 13.63], [2.13, 11.76, 13.02], [13.23, 4.65, 3.08], [10.18, 10.5, 9.9], [0.78, 6.03, 8.12], [14.05, 14.09, 12.23], [5.28, 11.26, 7.26], [9.76, 5.55, 3.32], [6.29, 9.51, 4.32], [2.17, 8.27, 13.91], [11.02, 12.09, 3.24], [6.17, 2.0, 0.96], [7.82, 3.86, 3.09], [12.17, 2.77, 13.3], [11.36, 5.08, 10.44], [2.29, 9.16, 7.77], [2.96, 0.81, 13.77], [5.25, 2.88, 11.83], [4.47, 5.55, 13.91], [2.08, 12.54, 7.34], [3.74, 4.76, 9.89], [14.21, 13.05, 4.25], [8.27, 5.0, 6.59], [5.56, 7.44, 7.11], [12.91, 8.47, 9.26], [12.44, 11.16, 6.9], [7.72, 10.66, 1.91], [6.34, 1.67, 6.56], [11.44, 5.5, 0.01], [9.32, 1.89, 8.25], [10.5, 8.15, 12.38], [1.4, 4.06, 5.84], [12.82, 1.75, 10.06], [8.17, 12.85, 8.39]], "Se": [[7.91, 7.34, 6.78], [4.3, 0.53, 1.47], [8.28, 8.76, 3.23], [10.05, 3.98, 12.88], [2.62, 0.59, 7.41], [11.2, 3.77, 2.22], [11.72, 0.53, 11.9], [14.02, 8.7, 0.16], [4.65, 7.93, 4.94], [3.11, 2.97, 12.92], [1.56, 6.41, 5.86], [12.2, 14.12, 3.6], [10.44, 8.53, 8.71], [5.62, 13.13, 8.58], [0.61, 4.81, 1.33], [0.19, 10.68, 3.87], [7.25, 10.84, 6.04], [1.34, 3.69, 8.22], [5.66, 7.68, 0.37], [11.21, 10.36, 12.07], [3.21, 9.76, 12.43], [3.31, 3.22, 4.77], [1.78, 7.5, 9.63], [11.56, 12.2, 8.86], [8.39, 7.58, 11.44], [5.76, 5.21, 11.78], [14.15, 11.72, 12.24], [10.78, 10.76, 5.2], [0.61, 0.56, 10.13], [12.69, 6.15, 8.25], [3.42, 13.49, 12.04], [8.69, 0.49, 9.99], [8.3, 3.99, 8.73], [13.97, 13.12, 6.63], [7.95, 10.57, 13.83], [0.58, 0.84, 14.22], [4.77, 2.4, 9.63], [6.84, 1.57, 12.97], [8.82, 12.68, 2.61], [13.61, 3.24, 4.94], [1.98, 11.84, 1.11], [6.58, 4.02, 5.18], [5.45, 10.93, 2.6], [13.74, 9.25, 6.89], [1.69, 0.15, 3.46], [5.47, 0.31, 4.62], [2.06, 6.25, 12.88], [11.76, 2.13, 8.01], [4.93, 5.3, 7.77], [13.02, 7.02, 3.53], [2.67, 8.08, 2.02], [11.88, 11.35, 1.11], [4.92, 9.24, 8.62], [8.0, 11.2, 10.25], [3.39, 11.43, 5.71], [8.11, 1.6, 2.28], [5.84, 4.23, 1.69], [12.4, 6.86, 11.88], [9.92, 7.61, 0.43], [13.43, 3.76, 11.19], [8.73, 1.05, 6.14], [10.37, 4.83, 5.61], [1.93, 11.23, 9.23]]}}, "density": {"method": "The volume that VASP's r²SCAN+rVV10 gave after the learned potential's quench.", "known_error": "It was about 4% under the measured density in 32 chalcogenide glasses and films.", "g_per_cm3": 4.38}, "thermal_conductivity": {"method": "Calculated by the harmonic theory of Allen and Feldman, in r²SCAN+rVV10 without spin, by our plane-wave PAW DFT code. That relaxed the cell's atoms again at its volume, to 0.003 eV/Å, and found its force constants by perturbation theory, at 300 eV and Γ. They were interpolated to 4×4×4 wavevectors, with the long-ranged forces of the Born charges. A mode's diffusivity sums its couplings to the others by the heat flux, and we gave that sum's delta function a Gaussian's standard deviation of 0.41 meV, which is four spacings of the lower half of the modes. The modes have Bose–Einstein statistics, and the structure is frozen at every temperature. Anharmonicity, the long free paths of sound waves, any electrons' heat and a film's interfaces are left out.", "known_error": "It usually reads low, and it failed its check on changes. For about 35 chalcogenide glasses and films at room temperature, it gave a median of about 0.75 of the measured value, and 0.6 to 1.15 for eight in ten. Most bulk selenides read about 0.7, as did Ge₂Sb₂Te₅, the best-measured film, while one laboratory's films and two Te-rich glasses mostly read high. It followed the changes among bulk Ge–Ga–Se glasses, but among like tellurides it did worse than assuming none. Other temperatures are unchecked, and many such glasses soften or crystallise below 600 K.", "at_300_k_w_per_m_k": 0.171, "along_x_y_and_z_at_300_k_w_per_m_k": [0.187, 0.17, 0.157], "by_temperature_w_per_m_k": {"100 K": 0.149, "150 K": 0.161, "200 K": 0.167, "250 K": 0.17, "300 K": 0.171, "400 K": 0.173, "500 K": 0.174, "600 K": 0.174}}, "dielectric_response": {"method": "Perturbation theory in r²SCAN+rVV10 by our DFT code, on one shifted k-point, with the ions' part from the harmonic modes at Γ. One soft mode can dominate that part in a cell.", "known_error": "These weren't checked against measurements, and defect levels in a quenched cell's gap can inflate them. In 99 chalcogenide cells the electronic constant was a median 6% above that of a method in VASP, and the static one 9%. In this cell, the program warned that the k-points may be too few for this response.", "electronic_dielectric_constant": 7.37, "static_dielectric_constant": 12.3, "mean_born_charges_e": {"Ge": 2.38, "Se": -1.4}}, "run_times": ["r²SCAN+rVV10 relaxation, perturbation theory with a field and Allen–Feldman sums in our DFT code (100 atoms): 1,056 s on 16 vCPUs (AMD EPYC)."]}